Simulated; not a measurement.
{"title": "Mg in place of In, by its depth in InSb(110)", "sort": "surface segregation", "process": "epitaxy on InSb from the vapour, or its doping, pretreatment or contamination", "equation": "Mg (deep) + In (shallow) → Mg (shallow) + In (deep)", "surface": "InSb(110): unreconstructed, and the face of cleavage rather than the usual one of growth. It is clean.", "series": [{"series": "surface segregation, as the crystal changes (dopant: Mg; its sublattice: cation sites; face: (110); cover: none)", "what_changes": "the crystal", "here": "InSb"}, {"series": "surface segregation, as the dopant changes (its sublattice: cation sites; crystal: InSb; face: (110); cover: none)", "what_changes": "the dopant", "here": "Mg"}], "method": {"slab": "The slab has 9 atomic layers, and was built at the bulk's r²SCAN+rVV10 lattice constants. Its lowest layer is held, as is the underside's ending of H. The top's reconstruction and cover were chosen, and weren't tested against others. The dopant was relaxed from the lattice's sites. No other form, such as an interstitial, was searched for. For this record DFT relaxed all but the 24 held atoms of the slab's 120 (In₅₃MgSb₅₄H₁₂), in a periodic cell of 13.83 by 13.04 Å at 90° (1.80 nm²) that is 32.5 Å high.", "dft": "Plane-wave PAW DFT in our DFT code, with a cutoff of 510 eV (around which the plane waves fade out), a 2×2 mesh of k-points shifted from Γ by 0.5 and 0.5 of a step, Gaussian smearing of 0.02 eV and a dipole correction. Structures were converged on r²SCAN+rVV10's own forces, to 0.03 eV/Å unless a doubt says otherwise, by our optimiser, in which a learned potential only chooses the next point. Each energy is then a single point with a search for lower electronic states, magnetic ones included. The values in HSE06-D3(BJ), rev-vdW-DF2 and RPBE are such single points on r²SCAN+rVV10's structures, and not those methods' own minima or saddles. RPBE has no dispersion term, so can put a state that dispersion binds, as it does a large adsorbed molecule, far too high.", "search": "Each slab was relaxed by DFT from the built lattice, with no search for rebuilt forms, so a lower form may exist."}, "known_errors": ["This sort of step missed our check against measurements. Against 6 measured segregation enthalpies on Si(001) and Ge(001), r²SCAN+rVV10 was off by 0.29 eV on average (53% of their mean size), and too low in 4. On the same structures the error was 0.30 eV (53%) in HSE06-D3(BJ), 0.26 eV (47%) in rev-vdW-DF2, 0.28 eV (51%) in RPBE. Of 9 differences over 0.3 eV between those cases, r²SCAN+rVV10 had the right sign in 8, and was off by 0.39 eV (72%) on average. The references are all one laboratory's, from growth that may not have reached equilibrium, and no compound was checked.", "On our structures, mostly of non-metals, VASP's single points repeated 133 of r²SCAN+rVV10's barriers to 0.008 eV on average (1% of their mean size), and 159 reaction energies to 0.012 eV (1%). A finer k-mesh moved such values by under 0.01 eV on average (under 1%), and by 0.17 eV at most.", "Segregation energies can depend more on the k-mesh than that average, where the dopant gives a carrier. A dopant can also give its carrier to the surface's own states, and its energy then needn't have levelled off by the deep reference's layer.", "Energies are electronic ones, extrapolated to no smearing, with no zero-point, thermal or entropy terms and no spin–orbit coupling. They hold for this slab and coverage, and the slab's size wasn't varied for this case."], "values": [{"quantity": "segregation energy to the top atomic layer", "definition": "The neutral slab's energy with the Mg atom there, less that with it in the sixth atomic layer, so it's negative where the shallower site is favoured. There is one Mg atom to 180 Å² of the face, so neither state is the dilute bulk's.", "eV": {"r²SCAN+rVV10": 0.09, "HSE06-D3(BJ)": -0.09, "rev-vdW-DF2": 0.28, "RPBE": 0.31}, "agreement": "The slab's 3 methods with dispersion disagree on the sign, and span 0.37 eV. RPBE, without dispersion, has the same sign as r²SCAN+rVV10."}, {"quantity": "segregation energy to the second atomic layer", "definition": "As for the value before, at this site.", "eV": {"r²SCAN+rVV10": 0.03, "HSE06-D3(BJ)": 0.01, "rev-vdW-DF2": 0.04, "RPBE": 0.02}, "agreement": "The slab's 3 methods with dispersion agree on the sign, and span 0.03 eV."}, {"quantity": "segregation energy to the third atomic layer", "definition": "As for the value before, at this site.", "eV": {"r²SCAN+rVV10": 0.02, "HSE06-D3(BJ)": 0.0, "rev-vdW-DF2": 0.03, "RPBE": 0.03}, "agreement": "The slab's 3 methods with dispersion span 0.03 eV."}, {"quantity": "segregation energy to the fourth atomic layer", "definition": "As for the value before, at this site.", "eV": {"r²SCAN+rVV10": -0.01, "HSE06-D3(BJ)": -0.02, "rev-vdW-DF2": 0.0, "RPBE": 0.01}, "agreement": "The slab's 3 methods with dispersion span 0.02 eV."}], "notes": ["HSE06-D3(BJ)'s values are less sure, since the program warned of the state “Mg in the second atomic layer”, the state “Mg in the third atomic layer”, the state “Mg in the fourth atomic layer” and the state “Mg in the sixth atomic layer” (gap may close).", "In HSE06-D3(BJ) the atoms' moments differ much from r²SCAN+rVV10's in the state “Mg in the second atomic layer”, the state “Mg in the third atomic layer”, the state “Mg in the fourth atomic layer” and the state “Mg in the sixth atomic layer”."], "states": {"about": "All of these are r²SCAN+rVV10's, unless a key names another method. An atom's number is its place in the cell, and a bonded neighbour is any atom within about 1.3 times the sum of the covalent radii, which at a saddle can be a mere contact. Atoms' moments are Hirshfeld's. A slab's gap and edges are those of the whole thin slab at its k-points, surface states and underside included, so they aren't the material's own. Those points omit Γ, so they can overstate even the slab's gap, and serve only to compare states. The dipole is the whole cell's, and is positive where its positive end is on top.", "each": [{"state": "Mg in the top atomic layer", "formula": "In₅₃MgSb₅₄H₁₂", "forms_relaxed_by_dft": 1, "bonded_neighbours_Å": {"Mg8": "Sb4 2.73, Sb20 2.77, Sb5 2.84"}, "bader_charges_e": {"Mg8": 1.48}, "moments_muB": {"cell": 1.0, "Sb5": 0.62}, "gap_eV": {"r²SCAN+rVV10": 0.38, "HSE06-D3(BJ)": 0.64}, "band_edges_from_the_vacuum_eV": {"r²SCAN+rVV10": {"highest_filled": -4.86, "lowest_empty": -4.48}, "HSE06-D3(BJ)": {"highest_filled": -4.96, "lowest_empty": -4.32}}, "dipole_e_Å": 0.27, "positions_Å": "Sb4 2.16 4.41 26.29; Sb5 6.85 4.96 25.78; Mg8 4.22 6.00 25.46; Sb20 4.63 8.01 23.59"}, {"state": "Mg in the second atomic layer", "formula": "In₅₃MgSb₅₄H₁₂", "forms_relaxed_by_dft": 1, "bonded_neighbours_Å": {"Mg16": "Sb14 2.82, Sb13 2.82, Sb4 2.83, Sb28 2.86"}, "bader_charges_e": {"Mg16": 1.53}, "gap_eV": {"r²SCAN+rVV10": 0.0, "HSE06-D3(BJ)": 0.07}, "dipole_e_Å": -0.04, "positions_Å": "Sb4 2.31 4.70 26.31; Sb13 0.08 1.61 23.53; Sb14 4.54 1.61 23.53; Mg16 2.31 3.30 23.85; Sb28 2.31 4.74 21.38"}, {"state": "Mg in the third atomic layer", "formula": "In₅₃MgSb₅₄H₁₂", "forms_relaxed_by_dft": 1, "bonded_neighbours_Å": {"Mg32": "Sb44 2.78, Sb20 2.79, Sb29 2.80, Sb28 2.80"}, "bader_charges_e": {"Mg32": 1.54}, "gap_eV": {"r²SCAN+rVV10": 0.0, "HSE06-D3(BJ)": 0.06}, "dipole_e_Å": 0.09, "positions_Å": "Sb20 4.62 8.11 23.47; Sb28 2.35 4.80 21.29; Sb29 6.88 4.80 21.29; Mg32 4.62 6.44 21.23; Sb44 4.61 8.04 18.96"}, {"state": "Mg in the fourth atomic layer", "formula": "In₅₃MgSb₅₄H₁₂", "forms_relaxed_by_dft": 1, "bonded_neighbours_Å": {"Mg40": "Sb28 2.78, Sb38 2.79, Sb37 2.79, Sb52 2.80"}, "bader_charges_e": {"Mg40": 1.54}, "gap_eV": {"r²SCAN+rVV10": 0.0, "HSE06-D3(BJ)": 0.06}, "dipole_e_Å": 0.17, "positions_Å": "Sb28 2.31 4.76 21.26; Sb37 0.05 1.55 18.91; Sb38 4.57 1.55 18.91; Mg40 2.31 3.18 18.98; Sb52 2.31 4.75 16.66"}, {"state": "Mg in the sixth atomic layer", "formula": "In₅₃MgSb₅₄H₁₂", "forms_relaxed_by_dft": 1, "bonded_neighbours_Å": {"Mg64": "Sb62 2.79, Sb76 2.79, Sb52 2.79, Sb61 2.79"}, "bader_charges_e": {"Mg64": 1.54}, "gap_eV": {"r²SCAN+rVV10": 0.0, "HSE06-D3(BJ)": 0.06}, "dipole_e_Å": 0.34, "positions_Å": "Sb52 2.31 4.77 16.61; Sb61 0.04 1.54 14.33; Sb62 4.57 1.54 14.33; Mg64 2.31 3.17 14.32; Sb76 2.31 4.74 12.02"}]}, "run_times": ["r²SCAN+rVV10 relaxation in our DFT code, with the learned potential PET-MAD choosing the steps, 5 runs (120 atoms): 437 to 1,209 s each on 32 vCPUs (AMD EPYC, Intel Xeon).", "r²SCAN+rVV10 single point in our DFT code, with a search for lower electronic states, 5 runs (120 atoms): 241 to 806 s each on 32 vCPUs (AMD EPYC, Intel Xeon).", "rev-vdW-DF2 single point in our DFT code, with a search for lower electronic states, 5 runs (120 atoms): 161 to 331 s each on 32 vCPUs (AMD EPYC, Intel Xeon).", "RPBE single point in our DFT code, with a search for lower electronic states, 5 runs (120 atoms): 110 to 341 s each on 32 vCPUs (AMD EPYC, Intel Xeon).", "HSE06-D3(BJ) single point in our DFT code, with a search for lower electronic states, 5 runs (120 atoms): 48 to 49 s each on one H100."]}